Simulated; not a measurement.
{"formula": "PbLaFe2O6", "space_group": "Imm2", "property": "plasma frequency and Fermi velocity", "method": {"name": "r²SCAN+U (U = 2.5 eV on Fe)", "program": "The DFT code and BoltzTraP2 26.3.1", "known_error": "In our tests on 28 metals, its plasma frequencies missed the measured ones by 13% in the median and were mostly too high, most of all in the magnets Fe and FeSn, at 1.7 and 2.6 times the measured."}, "notes": ["BoltzTraP2 interpolated the bands from 5373 irreducible k-points. The sums over the Fermi surface are at 300 K, without spin–orbit coupling. The plasma frequency is Drude's, unscreened. All electrons are taken to have one mean free path λ, which isn't calculated. Correlations that make electrons heavier are left out.", "These figures depend on the U, and this method can leave a real Mott insulator metallic.", "These are the figures of the magnetic order that is given, and can change much with that order.", "The remaining notes are on the crystal's structure and ground state.", "r²SCAN+U can choose the wrong magnetic order, or give one to a crystal that really has none."], "caution": "The crystal's structure or ground state is in some doubt; see the notes after the results.", "values": {"plasma_frequency_eV": 2.5, "rms_fermi_velocity_1e5_m_per_s": 5.05, "resistivity_times_mean_free_path_1e-16_ohm_m2": 41.7, "lowest_plasma_frequency_eV": 2.34, "highest_plasma_frequency_eV": 2.61, "resistivity_times_mean_free_path_along_best_axis_1e-16_ohm_m2": 38.6, "resistivity_times_mean_free_path_along_worst_axis_1e-16_ohm_m2": 46.3, "spin_polarisation_of_current_percent": 100}, "structure": {"cell": {"a": 5.519, "b": 7.779, "c": 5.566}, "sites": [["Pb", "2a", 0, 0, 0], ["La", "2b", 0, 0.5, 0.0095], ["Fe", "4d", 0, 0.2501, 0.5047], ["O", "2a", 0, 0, 0.4587], ["O", "2b", 0, 0.5, 0.5694], ["O", "8e", 0.2452, 0.2802, 0.25]], "relaxed_in": "r²SCAN+U (U = 2.5 eV on Fe)", "starting_structure": "a calculated one from the Alexandria database"}, "ground_state": {"method": "r²SCAN+U", "program": "dft", "energy_above_hull_meV_per_atom": 83, "magnetic_order": "ferromagnetic", "kind_of_order_is_decided_in_this_method": false}, "notes_on_the_results": {"notes": ["The plasma frequency is 2.61 eV along a, 2.54 along c and 2.34 along b, with a root mean square of 2.50.", "The resistivity times λ is 38.6 × 10⁻¹⁶ Ω m² along a, 40.9 along c and 46.3 along b, with a harmonic mean of 41.7.", "The mean plasma frequency is 2.50 eV for the majority spin and 0.00 eV for the minority spin, which add in squares. In these sums the two spins have 0.11 and 0.00 states per eV and atom. With one relaxation time, the current's spin polarisation is 100%, in favour of the majority spin.", "The remaining notes are on the crystal's structure and ground state.", "The crystal's relaxation moved far from the starting structure.", "The crystal's relaxation began in space group Pmn2_1 with 20 atoms in the primitive cell, and ended within 0.03 Å of the higher symmetry of space group Imm2.", "The magnetic order is undecided, since the lowest states are too close to rank with confidence.", "The crystal comes out as a metal with its U, which suits insulators: a U favours moments, and an order of charges or orbitals that would open a gap can be missed."]}, "run_times": {"this_property": ["r²SCAN+U single point with band energies, 17 runs (10 atoms, 9×9×9 k-mesh, spin-polarised): from 22 s (bands at 102 k-points) to 82 s (bands at 655 k-points) on 16 vCPUs (Intel Xeon), summing to 16 min.", "BoltzTraP2, band interpolation and Boltzmann transport, 4 runs (10 atoms, 4 bands): from 6 s (280 irreducible k-points) to 24 s (1,963 irreducible k-points) on 4 vCPUs (AMD EPYC), summing to 44 s.", "BoltzTraP2, band interpolation and Boltzmann transport (10 atoms, 4 bands, 5,373 irreducible k-points): 78 s on 32 vCPUs (AMD EPYC).", "Together these used 4.9 vCPU-hours."]}}